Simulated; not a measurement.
{"formula": "Zr3RuS6", "space_group": "R-3", "property": "plasma frequency and Fermi velocity", "method": {"name": "r²SCAN", "program": "The DFT code and BoltzTraP2 26.3.1", "known_error": "In our tests on 28 metals, its plasma frequencies missed the measured ones by 13% in the median and were mostly too high, most of all in the magnets Fe and FeSn, at 1.7 and 2.6 times the measured."}, "notes": ["BoltzTraP2 interpolated the bands from 568 irreducible k-points. The sums over the Fermi surface are at 300 K, without spin–orbit coupling. The plasma frequency is Drude's, unscreened. All electrons are taken to have one mean free path λ, which isn't calculated. Correlations that make electrons heavier are left out."], "structure": {"cell": {"a": 6.221, "c": 17.427}, "sites": [["Zr", "3a", 0, 0, 0], ["Zr", "6c", 0, 0, 0.3264], ["Ru", "3b", 0, 0, 0.5], ["S", "18f", 0.0058, 0.3249, 0.5786]], "relaxed_in": "r²SCAN", "starting_structure": "a calculated one from the Alexandria database"}, "values": {"plasma_frequency_eV": 2.46, "rms_fermi_velocity_1e5_m_per_s": 3.16, "resistivity_times_mean_free_path_1e-16_ohm_m2": 26.8, "lowest_plasma_frequency_eV": 1.88, "highest_plasma_frequency_eV": 2.71, "resistivity_times_mean_free_path_along_best_axis_1e-16_ohm_m2": 22.5, "resistivity_times_mean_free_path_along_worst_axis_1e-16_ohm_m2": 43.2}, "ground_state": {"method": "r²SCAN", "program": "dft", "energy_above_hull_meV_per_atom": 67, "magnetic_order": "none"}, "notes_on_the_results": {"notes": ["The plasma frequency is 2.71 eV in the ab plane and 1.88 along c, with a root mean square of 2.46. On their own k-mesh, these sums have 0.45 states per eV and atom at the Fermi level.", "The resistivity times λ is 22.5 × 10⁻¹⁶ Ω m² in the ab plane and 43.2 along c, with a harmonic mean of 26.8."]}, "run_times": {"this_property": ["r²SCAN single point with band energies, 5 runs (10 atoms, 245 k-points): from 9 s (bands at 74 k-points) to 16 s (bands at 320 k-points) on 16 vCPUs (AMD EPYC), summing to 64 s.", "BoltzTraP2, band interpolation and Boltzmann transport, 3 runs (10 atoms, 3 bands): from 2 s (74 irreducible k-points) to 3 s (568 irreducible k-points) on 4 vCPUs (Intel Xeon), summing to 8 s.", "Together these used 18 vCPU-minutes."]}}